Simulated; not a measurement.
{"formula": "EuNi2Ga3", "space_group": "Cmcm", "property": "magnetic ground state among collinear orders", "method": {"name": "r²SCAN", "program": "dft", "known_error": "On compounds whose moments are Eu's in our tests, it told rightly whether a magnet has a net moment or is an antiferromagnet in 40 of 65, gave a net moment to 25 of the 51 antiferromagnets, and gave moments to all 6 that have no magnetic order. Its competing phases and elements may have used one too. Put on one zero, their energies agreed within 0.13 meV per atom in nine of ten, but about one magnetic run in fifty ended in another state."}, "notes": ["The moments are spins alone, and a site's is that within a sphere whose radius is about 0.4 of its atom's shortest bond.", "r²SCAN puts Eu's filled 4f levels too high, which narrows the gap of a compound of divalent Eu or closes it, and its volume can be 5% too small.", "r²SCAN can choose the wrong magnetic order in a metal."], "caution": "Some of these results are doubtful; see the notes after them.", "structure": {"cell": {"a": 10.007, "b": 7.738, "c": 5.094}, "sites": [["Eu", "4c", 0, 0.1555, 0.25], ["Ni", "8e", 0.2965, 0, 0], ["Ga", "4c", 0, 0.5612, 0.25], ["Ga", "8g", 0.193, 0.779, 0.25]], "relaxed_in": "r²SCAN", "starting_structure": "a calculated one from the Materials Project"}, "values": {"magnetic_order": "antiferromagnetic", "kind_of_order_is_decided_in_this_method": true, "net_moment_μB_per_formula_unit": 0.0, "site_moments_μB": {"Eu": [6.81, -6.81]}, "list_of_orders": [{"order": "the ground state's order (spins opposed in none of the Eu–Eu pairs at 3.50 Å, all at 5.80 Å and all at 6.32 Å)", "energy_meV_per_magnetic_atom": -5.8}, {"order": "spins opposed in half of the Eu–Eu pairs at 3.50 Å, half at 5.80 Å and all at 6.32 Å", "energy_meV_per_magnetic_atom": -3.0}, {"order": "spins opposed in none of the Eu–Eu pairs at 3.50 Å, half at 5.80 Å and half at 6.32 Å", "energy_meV_per_magnetic_atom": -2.8}, {"order": "spins opposed in half of the Eu–Eu pairs at 3.50 Å, half at 5.80 Å and half at 6.32 Å", "energy_meV_per_magnetic_atom": -1.7}, {"order": "parallel spins", "energy_meV_per_magnetic_atom": 0}, {"order": "spins opposed in all of the Eu–Eu pairs at 3.50 Å, none at 5.80 Å and all at 6.32 Å", "energy_meV_per_magnetic_atom": 12.7}]}, "ground_state": {"method": "r²SCAN", "program": "dft", "energy_above_hull_meV_per_atom": 0}, "notes_on_the_results": {"notes": ["By their coarse meshes of k-points, the list's energies can be several meV off.", "Spins are parallel out to 5.09 Å, and opposed in all of the Eu–Eu pairs at 5.80 Å and in none at 5.91 Å. The spins form alternating (100) layers, 5.0 Å apart.", "This is the lowest state found from nine collinear starts. The list's distances and energies, per Eu, are from rougher runs with fewer k-points, on the structure relaxed from parallel spins. With the full k-points, and relaxed only where that promised a gain, this state lies 5.8 meV per Eu below parallel spins. Relaxing this order promised next to no gain, so its structure is the one to which the parallel start relaxed. The list leaves out further states, from −1.4 up."]}}